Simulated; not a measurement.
{"formula": "ScNb3Sn2C2", "space_group": "P3m1", "property": "orbital make-up of the electronic states", "method": {"name": "r²SCAN, with Löwdin's projections of the states", "program": "our DFT code", "known_error": "In our tests on 61 crystals, our DFT code and VASP agreed within 0.05 eV on a centre and 1 point on a share nine times in ten, but another choice of orbitals often changes a share by 10 to 60% of itself, and typically moves a centre by 0.1 eV, or by 0.3 for an early metal's d and 0.7 for a metal's p."}, "notes": ["Our DFT code projects the states on free atoms' orbitals, made orthogonal by Löwdin's method, and our own script averages over energy, so counts and shares are approximate.", "A shell's centre is the mean energy of the middle 80% of its filled states, over all its element's atoms, and its marks are the means around their 10% and 90% points. Its count includes its share of the bonds, so a formally empty shell has one too.", "Energies are from the Fermi level, and states are counted down to −17 eV. A shell may have gaps between its marks, so its centre is a mean and needn't be a level. Weight in a distant band can pull a mark far out, and the centre too.", "Densities of states are of both spins, and are converged to about 5%, except beside narrow peaks and in dips. Those at the Fermi level are averaged over about 0.1 eV, so beside a steep edge they take in its tail.", "The rest of the states lies in shells that aren't named, such as most elements' outer s, or in no orbital, as between the atoms. Most metals' empty p shells aren't projected on, so their neighbours' counts and shares take in part of that weight.", "The d shell of Sc is wide enough to take in part of the neighbours' states, so its weight in the filled states and at the Fermi level can be too high.", "These states are calculated without spin–orbit coupling, which would split Sn 5p."], "structure": {"cell": {"a": 3.263, "c": 14.106}, "sites": [["Sc", "1a", 0, 0, 0], ["Nb", "1a", 0, 0, 0.3391], ["Nb", "1b", "1/3", "2/3", 0.501], ["Nb", "1b", "1/3", "2/3", 0.8285], ["Sn", "1a", 0, 0, 0.6647], ["Sn", "1b", "1/3", "2/3", 0.1746], ["C", "1c", "2/3", "1/3", 0.4198], ["C", "1c", "2/3", "1/3", 0.9108]], "relaxed_in": "r²SCAN", "starting_structure": "a calculated one from the Open Quantum Materials Database"}, "values": {"filled_shells": {"Sc 3d": {"electrons_per_atom": 1.9, "centre_eV": -2.65, "lower_mark_eV": null, "upper_mark_eV": -0.6}, "Nb 4d": {"electrons_per_atom": 4.1, "centre_eV": -3.2, "lower_mark_eV": null, "upper_mark_eV": -0.6}, "Sn 5s": {"electrons_per_atom": 1.4, "centre_eV": -7.85, "lower_mark_eV": -10.4, "upper_mark_eV": -3.5}, "Sn 5p": {"electrons_per_atom": 2.7, "centre_eV": -3.48, "lower_mark_eV": null, "upper_mark_eV": -1.3}, "C 2p": {"electrons_per_atom": 3.2, "centre_eV": -4.17, "lower_mark_eV": -5.6, "upper_mark_eV": -2.6}}, "states_at_the_fermi_level_per_eV_per_atom": 0.4, "mean_states_per_eV_per_atom_in_ranges_from_the_fermi_level": {"−1.5 to 0 eV": 0.37, "−0.3 to 0 eV": 0.42, "0 to 0.3 eV": 0.53, "0 to 1.5 eV": 0.57}, "shares_at_the_fermi_level_percent": {"Nb 4d": 60, "Sn 5p": 15, "Sc 3d": 13, "C 2p": 6, "Sn 5s": 3, "the rest": 3}, "states_at_the_fermi_level_per_eV_per_atom_of_its_element": {"Sc 3d": 0.43, "Nb 4d": 0.64, "Sn 5s": 0.05, "Sn 5p": 0.24, "C 2p": 0.097}}, "ground_state": {"method": "r²SCAN", "program": "our DFT code", "energy_above_hull_meV_per_atom": 15, "magnetic_order": "none"}, "notes_on_the_results": {"notes": ["Part of Sc 3d lies far down, among the s bands, which pull its lower mark down to −7.6 eV, so that isn't given as a value.", "Part of Nb 4d lies far down, among the s bands, which pull its lower mark down to −7.8 eV, so that isn't given as a value.", "Part of Sn 5p lies far down, among the s bands, which pull its lower mark down to −7.7 eV, so that isn't given as a value.", "Within 1.5 eV of the Fermi level the density of states, per eV and atom and averaged over about 0.1 eV, is highest (0.67) at +0.30 eV. Within 1.5 eV of the Fermi level it is lowest (0.32) at −1.15 eV."]}, "run_times": {"this_property": ["Our DFT code, r²SCAN single point with density of states (8 atoms, 507 k-points, 2,645-point k-mesh for the density of states): 36 s on 16 vCPUs (Intel Xeon)."]}}